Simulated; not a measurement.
{"formula": "RbZnBe3F9", "space_group": "P-6c2", "property": "doping limits", "method": {"name": "r²SCAN supercells of the charged native defects, at one k-point, corrected for their size, and set against HSE06's band edges", "program": "VASP 6.6.1, with our DFT code for the band edges and the permittivity, and pydefect 0.10.1 for the correction", "known_error": "Where two crystals' limits differed by 0.75 eV or more, the one with the lower value had reached the higher measured carrier density in 26 of 26 p-type pairs, mostly against three oxides, and 36 of 47 n-type ones, and in wide gaps the limits can be too hopeful by 0.7 eV or more."}, "notes": ["A limit is the Fermi level at which the first of these native defects costs nothing, and says nothing of whether a dopant dissolves or is shallow. The growth may be as rich in F as the element is at 0 K, and isn't limited by the hot gas.", "The remaining notes are on the crystal's structure and ground state.", "The gap of a halide in r²SCAN is typically 25 to 35% too narrow, by our tests."], "caution": "Some of these results are doubtful; see the notes after them.", "structure": {"cell": {"a": 6.675, "c": 9.674}, "sites": [["Rb", "2a", 0, 0, 0], ["Zn", "2c", "1/3", "2/3", 0], ["Be", "6k", 0.4561, 0.0559, 0.25], ["F", "6k", 0.4249, 0.2766, 0.25], ["F", "12l", 0.0817, 0.4213, 0.1192]], "relaxed_in": "r²SCAN", "starting_structure": "a calculated one from the Materials Project"}, "values": {"host_band_gap_eV": 8.8, "p_type_limit_above_valence_band_eV": null, "n_type_limit_below_conduction_band_eV": 2.01, "growth_for_these_limits": "the best for each doping", "are_only_lower_bounds": true}, "ground_state": {"method": "r²SCAN", "program": "our DFT code", "energy_above_hull_meV_per_atom": 0, "magnetic_order": "none"}, "notes_on_the_results": {"notes": ["The limits are from vacancies of Rb, Zn, Be and F; the vacancy of a whole Be₃F₉ ion; interstitial Rb, Zn, Be and F; the antisites F on Rb, F on Zn, F on Be, Rb on F, Zn on F, Zn on Rb and Be on F. Net charges are in brackets, with any spin. With its electrons paired, each is taken at its usual charges, or, if it has none, at growing charges of both signs, up to one that is too great for it, and beyond 4 only as far as its ions' full charges lead. Unpaired electrons are tried where one of those states has a level for them. A listed state needn't be the defect's stable one anywhere in the gap, and at a high charge may include carriers that the host traps beside it. No molecular ion was calculated as an interstitial. The supercell has 84 atoms, and its images lie 9.7 Å apart. There, at one mean-value k-point, away from Γ, VASP relaxed 98 defect structures with PBEsol, and then, with r²SCAN, each defect's best at each charge that it held. A relaxation stops, often at its first step in the second functional, once it is predicted to gain under 4 meV more in the first or 8 meV in the second, and that gain is counted. One that runs out of steps may have up to 50 meV left. The size correction (after Kumagai and Oba) uses a static permittivity of 4.3 to 5.1 by axis.", "Aligned by the mean electrostatic potential, HSE06's valence-band top lies 1.43 eV below r²SCAN's, and its conduction-band bottom 0.39 eV above r²SCAN's, whose gap is 6.98 eV with the supercell's settings. The chemical potentials are bounded by the crystal's competing phases, calculated in our DFT code with r²SCAN at 0 K. Any lower form of its own formula is ignored.", "p-type limit: not settled, since a calculation gave no energy for interstitial F (+), which might pin first. The structures that did settle put it at 0.05 eV or more, counted from the valence-band top into the gap. With the Fermi level at that value, interstitial Rb (+) costs nothing. This is with chemical potentials, counted from the elements at 0 K, of −6.62 eV for Rb, −7.77 eV for Zn, −10.51 eV for Be and 0.00 eV for F, in equilibrium with F₂, solid BeF₂ from the Materials Project and solid ZnF₂ from the Materials Project.", "In that growth, with the Fermi level at the valence-band top, the formation energies, in the order in which the donors would pin it, are −0.05 eV for interstitial Rb (+), 0.59 eV for the Be₃F₉ vacancy (3+), 0.46 eV for interstitial Zn (2+), 0.29 eV for the F vacancy (+), 0.71 eV for Rb on F (2+), 0.87 eV for interstitial Be (2+), 2.33 eV for Zn on F (3+), 2.54 eV for Be on F (3+), 1.08 eV for Zn on Rb (+), 5.94 eV for Zn on F (2+, spin 1/2), 6.78 eV for the Be₃F₉ vacancy (2+, spin 1/2), 5.32 eV for interstitial Zn (+, spin 1/2), 5.85 eV for Rb on F (+, spin 1/2), 6.46 eV for interstitial Be (+, spin 1/2), 9.57 eV for Zn on F (+) and 11.16 eV for Be on F (+). For a lower form of Zn on F (3+) and Be on F (2+) there is only a rough estimate from PBEsol, by which each would pin the Fermi level later. Interstitial Rb (+) has 12 F at 2.76 to 2.94 Å and 6 Be at 3.08 Å.", "n-type limit: 2.01 eV, counted from the conduction-band bottom into the gap. With the Fermi level there, the Rb vacancy (−) costs nothing. This is in the growth that favours n-type doping most, with chemical potentials, counted from the elements at 0 K, of −2.39 eV for Rb, 0.00 eV for Zn, −2.70 eV for Be and −3.94 eV for F, in equilibrium with elemental Zn, solid Rb₂Zn₂Be₃F₁₂ from the Materials Project and solid RbBe₂F₅ from the Materials Project.", "In that growth, with the Fermi level at the conduction-band bottom, the formation energies, in the order in which the acceptors would pin it, are −2.01 eV for the Rb vacancy (−), −2.06 eV for F on Rb (2−), −1.96 eV for the Be vacancy (2−), −1.84 eV for the Zn vacancy (2−), −2.34 eV for F on Be (3−), −0.68 eV for interstitial F (−), 0.35 eV for the F vacancy (−), 1.90 eV for F on Be (2−, spin 1/2), 2.12 eV for F on Zn (2−, spin 1/2), 4.17 eV for Zn on F (3−), 3.02 eV for Zn on F (2−, spin 1/2), 2.45 eV for Zn on F (−), 2.70 eV for the Be vacancy (−, spin 1/2), 3.02 eV for F on Rb (−, spin 1/2), 3.94 eV for the Zn vacancy (−, spin 1/2), 6.02 eV for Be on F (−), 6.63 eV for F on Be (−) and 7.59 eV for F on Zn (−). Where a defect costs more at a greater charge, by these energies it never takes that charge with the Fermi level in the gap. For F on Zn (3−), a lower form of Zn on F (3−), a lower form of Be on F (−) and Be on F (3−) there is only a rough estimate from PBEsol, by which each would pin the Fermi level later. Around the Rb vacancy (−), its 6 nearest F (at first 2.83 Å away) move about 0.05 Å outwards.", "HSE06 often falls short in a gap this wide. DD-RSH-CAM, a hybrid whose exact exchange follows the crystal's screening in r²SCAN, puts the band edges 14.1 eV apart, by our DFT code and without spin–orbit coupling. With its edges in place of HSE06's, the same defects would give an n-type limit of 3.33 eV. That can't be trusted across so large a difference, but the limits from HSE06 are probably too hopeful.", "F on Rb (2+), F on Rb (+), F on Zn (+), F on Be (3+), F on Be (2+), Rb on F (4+), Rb on F (3+) and Be on F (4+) are left out, since each doesn't hold that charge here, and takes electrons from the valence band or from distant atoms. F on Rb (4−) and Rb on F (2−) are left out, since each doesn't hold that charge here, and gives electrons to the conduction band or to distant atoms. F on Be (+) is left out, since it gave no energy, so a limit may in truth lie deeper in the gap. Whether a defect holds a charge was tested only in PBEsol or r²SCAN, so a state that is left out might be held with the Fermi level between r²SCAN's band edge and HSE06's. One of the runs for each of F on Be (3+) and F on Zn (3−) gave no usable energy, so a cheaper form may have been missed."]}, "run_times": {"this_property": ["Our DFT code, r²SCAN single point (28 atoms, 48 k-points): 18 s on 4 vCPUs (Intel Xeon).", "Our DFT code, HSE06 single point with band energies (28 atoms, 18 k-points, bands at 1 k-point): 59 s on 16 vCPUs (Intel Xeon).", "Our DFT code, r²SCAN single point with band energies (28 atoms, 75 k-points, bands at 4 k-points): 26 s on 4 vCPUs (Intel Xeon).", "Our DFT code, r²SCAN DFPT Γ-point phonons, permittivity and Born charges with their ground state (28 atoms, 48 k-points, further k-points of its own for the field's response): 1.8 min on 16 vCPUs (Intel Xeon).", "pydefect, finite-size charge corrections, 127 runs: 2 to 5 s each on 4 vCPUs, summing to 5.2 min.", "Our DFT code, r²SCAN DFPT permittivity and Born charges with their ground state (28 atoms, 48 k-points, further k-points of its own for the field's response): 19 s on 16 vCPUs (AMD EPYC).", "Our DFT code, RPA@r²SCAN dielectric matrix at one q-point with its ground state (28 atoms, 4 k-points, 1,557 empty bands, 150 eV screening cutoff): 43 s on 16 vCPUs (Intel Xeon).", "Our DFT code, DD-RSH-CAM single point (28 atoms, 18 k-points): 44 s on 16 vCPUs (Intel Xeon).", "Our DFT code, DD-RSH-CAM's screened stand-in single point with band energies (28 atoms, 18 k-points, bands at 1 k-point): 68 s on 16 vCPUs (Intel Xeon).", "Its runs, timed or not, include those on the perfect crystal, and any on an element, but not those behind its hull of competing phases."]}}